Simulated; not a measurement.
{"series": "The ions of MMe(NMe3), in the gas", "what_changes": "the central atom, M", "about": "These values are gathered from the members' own records, and the series may have further members that aren't given here. A pair of members is compared in the methods that have both. The methods disagree on it if two put it in opposite orders, each by more than any stated margin, and it's otherwise too close to tell if one is within that margin. Signs are counted likewise. A percentage is null where the mean size is within the margin. Agreement between methods doesn't show that they're right.", "quantities": [{"quantity": "the vertical ionisation energy, in eV", "methods_and_checks": ["Single points in PySCF, in a triple-zeta basis with diffuse functions (quadruple zeta for CCSD(T)), on ωB97X-D3(BJ) structures, with a shared spin–orbit shift and, unless the value is vertical, zero-point energy. A member may never have been made. The check that follows covers only the members that are marked as within it. On 58 measured vertical ionisation energies of main-group molecules (all closed-shell, and mostly halides, hydrides and organics), ωB97M-V is off by a mean of 0.14 eV (1.3%), which passes the limit of 3% that was set beforehand, as do its trends."], "members": [{"member": "BMe(NMe3)", "ωB97M-V": 5.86, "PBE0-D3(BJ)": 5.59, "r²SCAN-D4": 5.52, "B2GP-PLYP-D3(BJ)": 5.65, "CCSD(T)": 5.88}, {"member": "AlMe(NMe3)", "ωB97M-V": 6.35, "PBE0-D3(BJ)": 6.19, "r²SCAN-D4": 6.11, "B2GP-PLYP-D3(BJ)": 6.22, "CCSD(T)": 6.4}, {"member": "GaMe(NMe3)", "ωB97M-V": 6.89, "PBE0-D3(BJ)": 6.73, "r²SCAN-D4": 6.72, "B2GP-PLYP-D3(BJ)": 6.8, "CCSD(T)": 6.94}, {"member": "InMe(NMe3)", "ωB97M-V": 6.7, "PBE0-D3(BJ)": 6.55, "r²SCAN-D4": 6.53, "B2GP-PLYP-D3(BJ)": 6.64, "CCSD(T)": 6.74}], "agreement": {"margin": 0.05, "all methods": {"on_each_member's_sign": {"agree": 4, "disagree": 0}, "on_each_pair's_order": {"agree": 6, "disagree": 0}}, "PBE0-D3(BJ) against ωB97M-V": {"on_each_member's_sign": {"agree": 4, "disagree": 0}, "on_each_pair's_order": {"agree": 6, "disagree": 0}, "mean_difference": -0.185, "mean_absolute_difference_as_percent_of_the_mean_size": 2.9, "mean_absolute_difference_in_changes_between_members_as_percent_of_their_mean_size": 10.5}, "r²SCAN-D4 against ωB97M-V": {"on_each_member's_sign": {"agree": 4, "disagree": 0}, "on_each_pair's_order": {"agree": 6, "disagree": 0}, "mean_difference": -0.23, "mean_absolute_difference_as_percent_of_the_mean_size": 3.6, "mean_absolute_difference_in_changes_between_members_as_percent_of_their_mean_size": 16.9}, "B2GP-PLYP-D3(BJ) against ωB97M-V": {"on_each_member's_sign": {"agree": 4, "disagree": 0}, "on_each_pair's_order": {"agree": 6, "disagree": 0}, "mean_difference": -0.123, "mean_absolute_difference_as_percent_of_the_mean_size": 1.9, "mean_absolute_difference_in_changes_between_members_as_percent_of_their_mean_size": 14.2}, "CCSD(T) against ωB97M-V": {"on_each_member's_sign": {"agree": 4, "disagree": 0}, "on_each_pair's_order": {"agree": 6, "disagree": 0}, "mean_difference": 0.04, "mean_absolute_difference_as_percent_of_the_mean_size": 0.6, "mean_absolute_difference_in_changes_between_members_as_percent_of_their_mean_size": 2.9}}}, {"quantity": "the adiabatic ionisation energy, in eV", "methods_and_checks": ["Single points in PySCF, in a triple-zeta basis with diffuse functions (quadruple zeta for CCSD(T)), on ωB97X-D3(BJ) structures, with a shared spin–orbit shift and, unless the value is vertical, zero-point energy. A member may never have been made. Each ion has the lowest form that any start reached. Other isomers weren't searched for, and may lie lower. The check that follows covers only the members that are marked as within it. On 34 measured adiabatic ionisation energies of main-group molecules (mostly small hydrides, halides and alkyls, and none of Ga, In, Sn or Zn), ωB97M-V is off by a mean of 0.16 eV (1.6%), which passes the limit of 3% that was set beforehand, as do its trends."], "members": [{"member": "BMe(NMe3)", "ωB97M-V": 5.3, "PBE0-D3(BJ)": 5.03, "r²SCAN-D4": 4.96, "B2GP-PLYP-D3(BJ)": 5.08, "CCSD(T)": 5.34}, {"member": "AlMe(NMe3)", "ωB97M-V": 6.02, "PBE0-D3(BJ)": 5.83, "r²SCAN-D4": 5.72, "B2GP-PLYP-D3(BJ)": 5.85, "CCSD(T)": 6.02}, {"member": "GaMe(NMe3)", "ωB97M-V": 6.4, "PBE0-D3(BJ)": 6.27, "r²SCAN-D4": 6.22, "B2GP-PLYP-D3(BJ)": 6.28, "CCSD(T)": 6.4}, {"member": "InMe(NMe3)", "ωB97M-V": 6.41, "PBE0-D3(BJ)": 6.29, "r²SCAN-D4": 6.25, "B2GP-PLYP-D3(BJ)": 6.35, "CCSD(T)": 6.44}], "agreement": {"margin": 0.05, "all methods": {"on_each_member's_sign": {"agree": 4, "disagree": 0}, "on_each_pair's_order": {"agree": 5, "disagree": 0, "too_close_to_tell": 1}}, "PBE0-D3(BJ) against ωB97M-V": {"on_each_member's_sign": {"agree": 4, "disagree": 0}, "on_each_pair's_order": {"agree": 5, "disagree": 0, "too_close_to_tell": 1}, "mean_difference": -0.177, "mean_absolute_difference_as_percent_of_the_mean_size": 2.9, "mean_absolute_difference_in_changes_between_members_as_percent_of_their_mean_size": 13.7}, "r²SCAN-D4 against ωB97M-V": {"on_each_member's_sign": {"agree": 4, "disagree": 0}, "on_each_pair's_order": {"agree": 5, "disagree": 0, "too_close_to_tell": 1}, "mean_difference": -0.245, "mean_absolute_difference_as_percent_of_the_mean_size": 4.1, "mean_absolute_difference_in_changes_between_members_as_percent_of_their_mean_size": 17.8}, "B2GP-PLYP-D3(BJ) against ωB97M-V": {"on_each_member's_sign": {"agree": 4, "disagree": 0}, "on_each_pair's_order": {"agree": 5, "disagree": 0, "too_close_to_tell": 1}, "mean_difference": -0.143, "mean_absolute_difference_as_percent_of_the_mean_size": 2.4, "mean_absolute_difference_in_changes_between_members_as_percent_of_their_mean_size": 14.3}, "CCSD(T) against ωB97M-V": {"on_each_member's_sign": {"agree": 4, "disagree": 0}, "on_each_pair's_order": {"agree": 5, "disagree": 0, "too_close_to_tell": 1}, "mean_difference": 0.0175, "mean_absolute_difference_as_percent_of_the_mean_size": 0.3, "mean_absolute_difference_in_changes_between_members_as_percent_of_their_mean_size": 4.0}}}, {"quantity": "the peak of the total cross section for ionisation by electrons, in Å²", "methods_and_checks": ["The binary-encounter-Bethe (BEB) model, on PySCF's Hartree–Fock orbitals with its threshold moved to DFT's ionisation energy, or on G₀W₀'s levels from ωB97X-D3(BJ). Both have core potentials beyond Ne. On 13 measured peak cross sections of main-group molecules (etchants, CO2 and halides of Si, Ga, Ge and Sn), BEB on Hartree–Fock's levels is off by a mean of 1.54 Å² (20.6%), and it misses the limits that were set beforehand (20% in values, 50% in their differences, and 85% of those with the right sign). On those 13, BEB on G₀W₀'s levels is off by 22.7%, and misses the limits too. On 7 more (alcohols, oxides of nitrogen and C2H2), which are too few to judge, the two are off by 12.5% and 20.6%, or 16.1% and 19.5% with a rough value for SiMe4."], "members": [{"member": "BMe(NMe3)", "BEB on Hartree–Fock's levels": 16.5, "BEB on G₀W₀'s levels": 18.1}, {"member": "AlMe(NMe3)", "BEB on Hartree–Fock's levels": 17.5, "BEB on G₀W₀'s levels": 19.3}, {"member": "GaMe(NMe3)", "BEB on Hartree–Fock's levels": 17.2, "BEB on G₀W₀'s levels": 19.0}, {"member": "InMe(NMe3)", "BEB on Hartree–Fock's levels": 18.2, "BEB on G₀W₀'s levels": 20.3}], "agreement": {"BEB on G₀W₀'s levels against BEB on Hartree–Fock's levels": {"on_each_member's_sign": {"agree": 4, "disagree": 0}, "on_each_pair's_order": {"agree": 6, "disagree": 0}, "mean_difference": 1.83, "mean_absolute_difference_as_percent_of_the_mean_size": 10.5, "mean_absolute_difference_in_changes_between_members_as_percent_of_their_mean_size": 27.8}}}, {"quantity": "the mean static electronic polarisability, in Å³", "methods_and_checks": ["ωB97M-V without its VV10 term, in PySCF, with all electrons in x2c-TZVPPall and diffuse functions. The polarisability is the electronic part alone, from the dipole in small static fields. The check that follows covers only the members that are marked as within it. On 16 measured polarisabilities (of hydrides, halides, three metallocenes and OsO4), ωB97M-V is off by a mean of 0.31 Å³ (3.6%), which passes the limit of 6% that was set beforehand, as do its trends."], "members": [{"member": "BMe(NMe3)", "ωB97M-V": 14.0}, {"member": "AlMe(NMe3)", "ωB97M-V": 17.2}, {"member": "GaMe(NMe3)", "ωB97M-V": 16.0}, {"member": "InMe(NMe3)", "ωB97M-V": 17.7}]}]}